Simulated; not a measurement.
{"property": "migration barrier of a dopant or an impurity", "host": "HfZrO4", "host_structure": "ordered ferroelectric", "guest": "Br", "defect": "interstitial Br", "charge": 1, "unpaired_electrons": 0, "choice_of_charge": "A rough first look in r²SCAN tried the charges +1 and −1. This one was taken as the lowest of those over part of the gap. It needn't be the stable one at a given Fermi level.", "definition": "The highest point of the lowest path that was found on which the guest can travel without end in at least one direction, counted from the defect's lowest form (a form is a relaxed local minimum), at a fixed charge and spin. As for diffusion in equilibrium, the path needn't pass through that form, though a guest that starts there has to get out of it first. The guest may take a host atom's site while that atom stays beside it (within 3.3 Å for the lowest form, unless the path has a lower one, and about 4.7 Å on the way, or 0.3 Å more in the larger cell). It leaves out the energy to form the defect, and any trapping at others.", "method": "Plane-wave PAW DFT in our DFT code, on the host's r²SCAN lattice, with the supercell fixed and all atoms free. Forms were relaxed from many starts and joined by climbing-image elastic bands, in r²SCAN at 420 eV, in 96 sites with one mean-value k-point. The search then went on from its low forms and hops in 240 sites with the Γ point. In all it took 215 relaxations and 186 bands in r²SCAN. r²SCAN's barrier is from single points on the deciding structures, at 520 eV with one mean-value k-point. HSE06's adds to each of those the change from r²SCAN to HSE06 in the 96-site cell, where both relaxed the forms and the bands. HSE06 had no search of its own. The barrier has no spin polarisation. Single points at 420 eV, with the searches' k-points, then tested the lowest form and the highest saddle against r²SCAN's triplet and, if that lay under 2.5 eV above, against a start with opposite spins. Warnings about magnetism can come from those. A charged cell has a uniform background, and no correction, which would nearly cancel in a barrier. There is no zero-point, thermal, spin–orbit or added dispersion term.", "known_errors": "Against measured barriers of interstitials, r²SCAN missed 13 in covalent semiconductors, mostly silicon, by 0.11 eV on average (at worst 0.75 too low); 5 of H, Li and He in TiO₂, SnO₂ and In₂O₃ by 0.42 eV on average (at worst 1.15 too low); and 10 loosely measured ones, most in nitrides, by 0.43 eV on average (at worst 1.15 too low). HSE06 did about as well. None was of a halogen or in HfO₂, ZrO₂ or Al₂O₃, and a measured barrier can include trapping or be along a harder direction. The search can miss a lower form or path. A second one, with other random starts and twice the effort, moved 3 of 97 barriers by over 0.1 eV. VASP, on the same structures, came within 0.02 eV of 18 r²SCAN barriers of closed-shell defects in hosts with a gap, on average, and 0.11 at worst.", "migration_barrier_eV": {"r2SCAN": 1.18, "HSE06": 1.29}, "r2SCAN_barrier_is_for_travel": "along [0 0 1]", "directions": {"about": "These are r²SCAN's as relaxed, and those by extent count from form A. Directions and planes are in the conventional cell, and stand for their equivalents, which together may span more dimensions than one path does. All but the lowest had a lighter search, and so are upper bounds.", "r2SCAN_barriers_by_extent_of_travel_eV": {"along [0 0 1]": 1.17, "within the (0 1 0) plane": 1.88, "in all three dimensions": 2.84}, "if_it_never_rests_on_a_host_site": {"r2SCAN_barrier_eV": 0.56, "from_a_form_whose_r2SCAN_energy_is_eV": 0.61, "which_is": "Br between the sites. Nearest to the guest are 1 O at 1.87 Å and 1 O at 2.11 Å."}}, "path": {"about": "Structures and energies here are r²SCAN's as relaxed, before the final single points, and energies count from form A. A letter stands for all of a form's copies by symmetry, and a hop may be taken either way. Up to five of the lowest forms are listed, with those on the path. Other atoms than those named may lie well off their sites.", "forms": {"A": {"r2SCAN_energy_eV": 0.0, "is": "Br 0.3 Å from a site of O, with a displaced O atom 2.8 Å from it. Nearest to the guest are 2 Hf at 2.45 to 2.52 Å, 1 Zr at 2.63 Å and at least 9 O at 2.64 to 3.02 Å."}, "B": {"r2SCAN_energy_eV": 0.03, "is": "Br 0.4 Å from a site of O, with a displaced O atom 2.7 Å from it. Nearest to the guest are 2 Hf at 2.45 to 2.55 Å, 1 Zr at 2.61 Å and at least 9 O at 2.64 to 3.02 Å."}, "C": {"r2SCAN_energy_eV": 0.2, "is": "Br 0.5 Å from a site of O, with a displaced O atom 2.7 Å from it. Nearest to the guest are 2 Hf at 2.46 to 2.51 Å, 1 Zr at 2.64 Å, 9 O at 2.64 to 3.04 Å and 1 Zr at 2.94 Å."}, "D": {"r2SCAN_energy_eV": 0.2, "is": "Br 0.5 Å from a site of O, with a displaced O atom 2.9 Å from it. Nearest to the guest are 2 Hf at 2.48 to 2.60 Å, 1 Zr at 2.65 Å and at least 9 O at 2.69 to 3.06 Å."}, "E": {"r2SCAN_energy_eV": 0.35, "is": "Br 0.4 Å from a site of O, with a displaced O atom 2.5 Å from it. Nearest to the guest are 2 Hf at 2.45 to 2.58 Å, 1 O at 2.49 Å, 1 Zr at 2.64 Å, 7 O at 2.71 to 3.03 Å and at least 1 Zr at 3.04 Å."}, "F": {"r2SCAN_energy_eV": 0.61, "is": "Br between the sites. Nearest to the guest are 1 O at 1.87 Å and 1 O at 2.11 Å."}, "G": {"r2SCAN_energy_eV": 0.9, "is": "Br 0.9 Å from a site of O, with a displaced O atom 1.8 Å from it. Nearest to the guest are 1 O at 1.81 Å and 1 O at 2.20 Å."}}, "hops": [{"hop": 1, "between": ["G", "F"], "largest_moves": "Br by 1.4 Å", "r2SCAN_energies_along_it_eV": [0.9, 1.17, 1.01, 0.71, 0.61], "is_the_highest": true}, {"hop": 2, "between": ["G", "F"], "largest_moves": "Br by 1.7 Å", "r2SCAN_energies_along_it_eV": [0.9, 1.01, 1.09, 1.04, 0.81, 0.61]}], "a_sequence_of_hops_that_repeats": [1, 2], "at_the_highest_saddle": "Nearest to the guest are 1 O at 1.83 Å.", "r2SCAN_top_of_the_lowest_path_found_that_passes_through_A_as_relaxed_eV": 1.42}, "r2SCAN_as_relaxed_by_sites_in_the_supercell_eV": {"96": 1.17, "240": 1.17, "96, for the larger cell's form and saddle": 1.17}, "structures": {"about": "The cells are the host's r²SCAN ones. The atoms are those within 4.5 Å of the guest, in Å from it, as r²SCAN relaxed them. The saddle needn't lie beside the lowest form.", "space_group": "Pc (7)", "conventional_cell_ang": [[5.079, 0.0, 0.0], [0.0, 5.051, 0.0], [-0.016, 0.0, 5.266]], "supercell_ang": [[10.173, -10.103, -5.266], [-10.173, -10.103, 5.266], [-5.046, -10.103, -10.531]], "lowest_form": ["Br 0.00 0.00 0.00", "Hf 0.51 2.22 0.91", "Hf 0.53 -1.25 -2.12", "Zr -2.37 -1.04 0.44", "O -0.91 -2.32 -0.86", "O -0.22 0.93 2.53", "O -0.94 -1.91 1.80", "O 2.37 0.93 1.23", "O -0.91 0.29 -2.66", "O 2.50 -0.08 -1.50", "O 0.47 0.70 -2.85", "O -0.87 2.75 -0.81", "O 1.66 -2.40 -0.76", "Zr 2.95 -0.87 0.37", "O 1.63 -1.87 1.93", "O -2.86 0.75 1.28", "O -2.97 0.10 -1.29", "O 1.70 2.82 -0.65", "Hf 0.37 -3.28 0.73", "Hf 0.38 -0.88 3.36", "Zr -2.30 1.84 -2.18", "O -0.88 3.32 1.89", "Zr -2.12 1.78 3.06", "Zr 2.99 1.74 -2.26", "O -0.78 -2.06 -3.59", "O 1.74 3.31 2.05", "O -3.50 -2.36 -0.68", "O 1.80 -1.98 -3.43", "O 2.23 0.06 3.86", "O -3.49 -1.94 1.99", "O -3.45 2.79 -0.64"], "highest_saddle": ["Br 0.00 0.00 0.00", "O -1.71 0.55 0.34", "O 2.09 0.65 -0.87", "Zr -0.48 2.35 -0.39", "O -1.01 0.94 -2.22", "O 1.89 -0.12 1.85", "Zr -0.15 -1.06 2.47", "Hf 2.50 -1.10 0.03", "O 1.03 -1.98 -1.63", "O -1.59 -1.88 -1.39", "O 1.05 -2.43 1.11", "O -1.55 -2.13 1.23", "O 0.98 2.75 1.02", "Zr -0.29 -0.90 -2.99", "Hf -3.04 -1.02 -0.08", "O -0.95 0.72 2.99", "Zr -0.26 -3.30 -0.36", "O -1.64 2.91 1.27", "O 0.97 3.13 -1.62", "O 1.55 0.07 -3.53", "Hf 2.30 1.71 2.61", "Hf 2.31 1.73 -2.66", "O -3.75 0.63 -1.06", "O -3.69 0.04 1.69", "O -1.72 3.36 -1.57", "Hf -2.83 1.67 2.54", "Hf -2.87 1.74 -2.70", "O 4.31 -0.10 0.45", "O 3.60 -2.00 -1.43", "O 1.04 -2.01 3.75"]}, "warnings_in_any_run_including_those_set_aside": {"cutoff_below_recommended": "The cutoff of 420 eV is below the recommended 500 eV.", "changed_orbitals": "An atom's p, d or f electrons moved to other orbitals or atoms between two SCF runs.", "neb_end_point": "The first end point is at least 0.042 eV higher than another geometry on the same side of the energy maximum, so the barrier from this end point is underestimated.", "lost_moment": "An atom or the cell lost its initial magnetic moment."}, "run_times": ["a first look at one charge, with several r²SCAN relaxations side by side, in our DFT code (97 atoms): 323 s on 16 vCPUs (AMD EPYC).", "a stretch of the search, which is many r²SCAN relaxations and elastic bands, in our DFT code, 6 runs (97 to 241 atoms): 3,482 to 6,711 s each on 16 vCPUs (AMD EPYC).", "r²SCAN single point, in our DFT code, 2 runs (97 atoms): 24 to 28 s each on 16 vCPUs (AMD EPYC).", "r²SCAN single point, at the higher cutoff and on the finer mesh, in our DFT code, 7 runs (241 atoms): 67 to 110 s each on 16 vCPUs (AMD EPYC).", "relaxations in r²SCAN and then in HSE06, in our DFT code, 3 runs (97 atoms): 119 to 138 s each on 16 vCPUs (AMD EPYC).", "elastic bands in r²SCAN and then in HSE06, with their ends' relaxations, in our DFT code, 4 runs (97 atoms): 618 to 729 s each on 16 vCPUs (AMD EPYC).", "HSE06 single point, in our DFT code (97 atoms): 71 s on 16 vCPUs (AMD EPYC).", "r²SCAN single points that test a closed shell against spin-polarised states, in our DFT code (241 atoms): 322 s on 16 vCPUs (AMD EPYC).", "r²SCAN and HSE06 single points that test a closed shell against spin-polarised states, in our DFT code, 2 runs (97 atoms): 268 to 272 s each on 16 vCPUs (AMD EPYC)."]}